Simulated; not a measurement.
{"formula": "Be3N2", "space_group": "Ia-3", "property": "elastic stiffness", "method": {"name": "r²SCAN, from the stresses under strains of about 1% with the atoms relaxed, at 0 K", "program": "dft", "known_error": "In our tests of r²SCAN on semiconductors and insulators without moments, the bulk modulus was typically 6% from the measured one (167 crystals), and the shear modulus 4%, mostly too high (57)."}, "notes": ["The constants are the independent ones, in Voigt's notation.", "The first three moduli are a polycrystal's, as Hill's means of Reuss's and Voigt's bounds, and they give the sound speeds and the Debye temperature. The hydrostatic bulk modulus is a single crystal's, in the limit of zero pressure. The minimum conductivity is Cahill's estimate of what vibrations alone would carry in the same solid fully disordered, at high temperature, and isn't the crystal's.", "An elastically stable crystal can still have unstable vibrations.", "The remaining notes are on the crystal's structure and ground state.", "The gap in r²SCAN is typically 20 to 30% too narrow, by our tests."], "values": {"bulk_modulus_GPa": 227, "shear_modulus_GPa": 201, "young_modulus_GPa": 465, "poisson_ratio": 0.16, "elastically_stable": true, "elastic_constants_GPa": {"C11": 471, "C12": 105, "C44": 213}, "density_g_per_cm3": 2.74, "hydrostatic_bulk_modulus_GPa": 227, "bulk_modulus_bounds_GPa": [227, 227], "shear_modulus_bounds_GPa": [200, 201], "universal_anisotropy_index": 0.03, "bulk_over_shear_modulus": 1.13, "young_moduli_along_x_y_z_GPa": [433, 433, 433], "linear_compressibilities_along_x_y_z_per_TPa": [1.47, 1.47, 1.47], "longitudinal_sound_speed_km_per_s": 13.4, "transverse_sound_speed_km_per_s": 8.56, "mean_sound_speed_km_per_s": 9.41, "debye_temperature_K": 1488, "minimum_lattice_thermal_conductivity_W_per_m_K": 4.8}, "measured": ["Measured: density 2.71 g/cm³ (cubic).", "Measured: density 2.71 g/cm³ (printed as specific gravity).", "Measured: density 2.71 g/cm³ (α, cubic, theoretical)."], "structure": {"cell": {"a": 8.114}, "sites": [["Be", "48e", 0.1043, 0.1361, 0.6302], ["N", "8a", 0, 0, 0], ["N", "24d", 0.271, 0, 0.25]], "relaxed_in": "r²SCAN", "starting_structure": "a measured one from the Crystallography Open Database"}, "ground_state": {"method": "r²SCAN", "program": "dft", "energy_above_hull_meV_per_atom": 0, "magnetic_order": "none"}, "run_times": {"this_property": ["r²SCAN relaxation in a fixed cell for the elastic constants, 2 runs (40 atoms, 4×4×4 k-mesh, 4 steps): 12 to 14 s each on 16 vCPUs (AMD EPYC)."]}}